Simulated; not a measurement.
{"series": "Ions by the loss of NH2 from Si(NH2)X2, in the gas", "what_changes": "the ligand X", "about": "These values are gathered from the members' own records, and the series may have further members that aren't given here. A pair of members is compared in the methods that have both. The methods disagree on it if two put it in opposite orders, each by more than any stated margin, and it's otherwise too close to tell if one is within that margin. Signs are counted likewise. A percentage is null where the mean size is within the margin. Agreement between methods doesn't show that they're right.", "quantities": [{"quantity": "the threshold at 0 K of dissociative attachment, with the electron on what is lost, in eV", "methods_and_checks": ["A threshold is the least energy that an electron has to bring for the parts at rest, with no barrier or resonance calculated, and a negative one means that the step gives out energy. Single points in PySCF, in a triple-zeta basis with diffuse functions (quadruple zeta for CCSD(T)), on ωB97X-D3(BJ) structures, with a shared spin–orbit shift and, unless the value is vertical, zero-point energy. A member may never have been made. Each ion has the lowest form that any start reached. Other isomers weren't searched for, and may lie lower. Thresholds of attachment aren't checked against measurements."], "members": [{"member": "e⁻ + SiH2(NH2) → SiH2 + NH2⁻ (X = H)", "ωB97M-V": 2.68, "PBE0-D3(BJ)": 3.03, "r²SCAN-D4": 3.11, "B2GP-PLYP-D3(BJ)": 2.85, "CCSD(T)": 2.68}, {"member": "e⁻ + SiMe2(NH2) → SiMe2 + NH2⁻ (X = Me)", "ωB97M-V": 2.66, "PBE0-D3(BJ)": 3.0, "r²SCAN-D4": 3.05, "B2GP-PLYP-D3(BJ)": 2.83, "CCSD(T)": 2.67}, {"member": "e⁻ + SiF2(NH2) → SiF2 + NH2⁻ (X = F)", "ωB97M-V": 1.71, "PBE0-D3(BJ)": 2.11, "r²SCAN-D4": 2.21, "B2GP-PLYP-D3(BJ)": 1.93, "CCSD(T)": 1.8}, {"member": "e⁻ + SiCl2(NH2) → SiCl2 + NH2⁻ (X = Cl)", "ωB97M-V": 1.94, "PBE0-D3(BJ)": 2.29, "r²SCAN-D4": 2.36, "B2GP-PLYP-D3(BJ)": 2.13, "CCSD(T)": 1.99}, {"member": "e⁻ + Si(NH2)(NMe2)2 → Si(NMe2)2 + NH2⁻ (X = NMe2, dimethylamido)", "ωB97M-V": 1.73, "PBE0-D3(BJ)": 2.04, "r²SCAN-D4": 2.06, "B2GP-PLYP-D3(BJ)": 1.85, "CCSD(T)": 1.73}, {"member": "e⁻ + Si(NH2)(OMe)2 → Si(OMe)2 + NH2⁻ (X = OMe, methoxo)", "ωB97M-V": 1.62, "PBE0-D3(BJ)": 1.98, "r²SCAN-D4": 2.04, "B2GP-PLYP-D3(BJ)": 1.8, "CCSD(T)": 1.7}], "agreement": {"margin": 0.05, "all methods": {"on_each_member's_sign": {"agree": 6, "disagree": 0}, "on_each_pair's_order": {"agree": 12, "disagree": 0, "too_close_to_tell": 3}}, "PBE0-D3(BJ) against ωB97M-V": {"on_each_member's_sign": {"agree": 6, "disagree": 0}, "on_each_pair's_order": {"agree": 13, "disagree": 0, "too_close_to_tell": 2}, "mean_difference": 0.352, "mean_absolute_difference_as_percent_of_the_mean_size": 17.1, "mean_absolute_difference_in_changes_between_members_as_percent_of_their_mean_size": 6.1}, "r²SCAN-D4 against ωB97M-V": {"on_each_member's_sign": {"agree": 6, "disagree": 0}, "on_each_pair's_order": {"agree": 12, "disagree": 0, "too_close_to_tell": 3}, "mean_difference": 0.415, "mean_absolute_difference_as_percent_of_the_mean_size": 20.2, "mean_absolute_difference_in_changes_between_members_as_percent_of_their_mean_size": 11.6}, "B2GP-PLYP-D3(BJ) against ωB97M-V": {"on_each_member's_sign": {"agree": 6, "disagree": 0}, "on_each_pair's_order": {"agree": 12, "disagree": 0, "too_close_to_tell": 3}, "mean_difference": 0.175, "mean_absolute_difference_as_percent_of_the_mean_size": 8.5, "mean_absolute_difference_in_changes_between_members_as_percent_of_their_mean_size": 6.8}, "CCSD(T) against ωB97M-V": {"on_each_member's_sign": {"agree": 6, "disagree": 0}, "on_each_pair's_order": {"agree": 12, "disagree": 0, "too_close_to_tell": 3}, "mean_difference": 0.0383, "mean_absolute_difference_as_percent_of_the_mean_size": 1.9, "mean_absolute_difference_in_changes_between_members_as_percent_of_their_mean_size": 8.7}}}, {"quantity": "the threshold at 0 K of dissociative ionisation, in eV", "methods_and_checks": ["A threshold is the least energy that an electron has to bring for the parts at rest, with no barrier or resonance calculated, and a negative one means that the step gives out energy. Single points in PySCF, in a triple-zeta basis with diffuse functions (quadruple zeta for CCSD(T)), on ωB97X-D3(BJ) structures, with a shared spin–orbit shift and, unless the value is vertical, zero-point energy. A member may never have been made. Each ion has the lowest form that any start reached. Other isomers weren't searched for, and may lie lower. The check that follows covers only the members that are marked as within it. On 16 measured thresholds of dissociative ionisation (of halomethanes, three hydrides and three carbonyls), ωB97M-V is off by a mean of 0.25 eV (2.1%), which passes the limit of 3% that was set beforehand, as do its trends."], "members": [{"member": "e⁻ + SiH2(NH2) → SiH2⁺ + NH2 + 2 e⁻ (X = H)", "ωB97M-V": 12.4, "PBE0-D3(BJ)": 12.5, "r²SCAN-D4": 12.51, "B2GP-PLYP-D3(BJ)": 12.39, "CCSD(T)": 12.51}, {"member": "e⁻ + SiMe2(NH2) → SiMe2⁺ + NH2 + 2 e⁻ (X = Me)", "ωB97M-V": 11.07, "PBE0-D3(BJ)": 11.1, "r²SCAN-D4": 11.07, "B2GP-PLYP-D3(BJ)": 11.11, "CCSD(T)": 11.24}, {"member": "e⁻ + SiF2(NH2) → SiF2⁺ + NH2 + 2 e⁻ (X = F)", "ωB97M-V": 13.17, "PBE0-D3(BJ)": 13.27, "r²SCAN-D4": 13.18, "B2GP-PLYP-D3(BJ)": 13.21, "CCSD(T)": 13.29}, {"member": "e⁻ + SiCl2(NH2) → SiCl2⁺ + NH2 + 2 e⁻ (X = Cl)", "ωB97M-V": 12.24, "PBE0-D3(BJ)": 12.29, "r²SCAN-D4": 12.22, "B2GP-PLYP-D3(BJ)": 12.27, "CCSD(T)": 12.34}, {"member": "e⁻ + Si(NH2)(NMe2)2 → Si(NMe2)2⁺ + NH2 + 2 e⁻ (X = NMe2, dimethylamido)", "ωB97M-V": 9.95, "PBE0-D3(BJ)": 9.92, "r²SCAN-D4": 9.82, "B2GP-PLYP-D3(BJ)": 9.87, "CCSD(T)": 9.98}, {"member": "e⁻ + Si(NH2)(OMe)2 → Si(OMe)2⁺ + NH2 + 2 e⁻ (X = OMe, methoxo)", "ωB97M-V": 10.89, "PBE0-D3(BJ)": 10.95, "r²SCAN-D4": 10.85, "B2GP-PLYP-D3(BJ)": 10.87, "CCSD(T)": 11.01}], "agreement": {"margin": 0.05, "all methods": {"on_each_member's_sign": {"agree": 6, "disagree": 0}, "on_each_pair's_order": {"agree": 15, "disagree": 0}}, "PBE0-D3(BJ) against ωB97M-V": {"on_each_member's_sign": {"agree": 6, "disagree": 0}, "on_each_pair's_order": {"agree": 15, "disagree": 0}, "mean_difference": 0.0517, "mean_absolute_difference_as_percent_of_the_mean_size": 0.5, "mean_absolute_difference_in_changes_between_members_as_percent_of_their_mean_size": 4.0}, "r²SCAN-D4 against ωB97M-V": {"on_each_member's_sign": {"agree": 6, "disagree": 0}, "on_each_pair's_order": {"agree": 15, "disagree": 0}, "mean_difference": -0.0117, "mean_absolute_difference_as_percent_of_the_mean_size": 0.4, "mean_absolute_difference_in_changes_between_members_as_percent_of_their_mean_size": 6.3}, "B2GP-PLYP-D3(BJ) against ωB97M-V": {"on_each_member's_sign": {"agree": 6, "disagree": 0}, "on_each_pair's_order": {"agree": 15, "disagree": 0}, "mean_difference": 0.0, "mean_absolute_difference_as_percent_of_the_mean_size": 0.3, "mean_absolute_difference_in_changes_between_members_as_percent_of_their_mean_size": 3.8}, "CCSD(T) against ωB97M-V": {"on_each_member's_sign": {"agree": 6, "disagree": 0}, "on_each_pair's_order": {"agree": 15, "disagree": 0}, "mean_difference": 0.108, "mean_absolute_difference_as_percent_of_the_mean_size": 0.9, "mean_absolute_difference_in_changes_between_members_as_percent_of_their_mean_size": 3.5}}}, {"quantity": "the threshold at 0 K of dissociative attachment, with the electron on what remains, in eV", "methods_and_checks": ["A threshold is the least energy that an electron has to bring for the parts at rest, with no barrier or resonance calculated, and a negative one means that the step gives out energy. Single points in PySCF, in a triple-zeta basis with diffuse functions (quadruple zeta for CCSD(T)), on ωB97X-D3(BJ) structures, with a shared spin–orbit shift and, unless the value is vertical, zero-point energy. A member may never have been made. Each ion has the lowest form that any start reached. Other isomers weren't searched for, and may lie lower. Thresholds of attachment aren't checked against measurements."], "members": [{"member": "e⁻ + SiH2(NH2) → SiH2⁻ + NH2 (X = H)", "ωB97M-V": 2.37, "PBE0-D3(BJ)": 2.33, "r²SCAN-D4": 2.26, "B2GP-PLYP-D3(BJ)": 2.47, "CCSD(T)": 2.34}, {"member": "e⁻ + SiMe2(NH2) → SiMe2⁻ + NH2 (X = Me)", "ωB97M-V": 3.0, "PBE0-D3(BJ)": 2.99, "r²SCAN-D4": 2.93, "B2GP-PLYP-D3(BJ)": 3.06, "CCSD(T)": 2.95}, {"member": "e⁻ + SiF2(NH2) → SiF2⁻ + NH2 (X = F)", "ωB97M-V": 2.18, "PBE0-D3(BJ)": 2.2, "r²SCAN-D4": 2.24, "B2GP-PLYP-D3(BJ)": 2.31, "CCSD(T)": 2.27}, {"member": "e⁻ + SiCl2(NH2) → SiCl2⁻ + NH2 (X = Cl)", "ωB97M-V": 1.54, "PBE0-D3(BJ)": 1.53, "r²SCAN-D4": 1.54, "B2GP-PLYP-D3(BJ)": 1.6, "CCSD(T)": 1.56}], "agreement": {"margin": 0.05, "all methods": {"on_each_member's_sign": {"agree": 4, "disagree": 0}, "on_each_pair's_order": {"agree": 5, "disagree": 0, "too_close_to_tell": 1}}, "PBE0-D3(BJ) against ωB97M-V": {"on_each_member's_sign": {"agree": 4, "disagree": 0}, "on_each_pair's_order": {"agree": 6, "disagree": 0}, "mean_difference": -0.01, "mean_absolute_difference_as_percent_of_the_mean_size": 0.9, "mean_absolute_difference_in_changes_between_members_as_percent_of_their_mean_size": 3.9}, "r²SCAN-D4 against ωB97M-V": {"on_each_member's_sign": {"agree": 4, "disagree": 0}, "on_each_pair's_order": {"agree": 5, "disagree": 0, "too_close_to_tell": 1}, "mean_difference": -0.03, "mean_absolute_difference_as_percent_of_the_mean_size": 2.6, "mean_absolute_difference_in_changes_between_members_as_percent_of_their_mean_size": 12.7}, "B2GP-PLYP-D3(BJ) against ωB97M-V": {"on_each_member's_sign": {"agree": 4, "disagree": 0}, "on_each_pair's_order": {"agree": 6, "disagree": 0}, "mean_difference": 0.0875, "mean_absolute_difference_as_percent_of_the_mean_size": 3.9, "mean_absolute_difference_in_changes_between_members_as_percent_of_their_mean_size": 5.5}, "CCSD(T) against ωB97M-V": {"on_each_member's_sign": {"agree": 4, "disagree": 0}, "on_each_pair's_order": {"agree": 6, "disagree": 0}, "mean_difference": 0.0075, "mean_absolute_difference_as_percent_of_the_mean_size": 2.1, "mean_absolute_difference_in_changes_between_members_as_percent_of_their_mean_size": 10.3}}}]}